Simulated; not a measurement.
{"formula": "CaTe", "space_group": "Fm-3m", "property": "the band gap in LAK, TASK, mTASK or HLE17, semilocal stand-ins for a hybrid", "method": {"name": "a meta-GGA made for gaps, starting from the crystal as relaxed in r²SCAN+rVV10", "program": "VASP 6.6.1", "settings": {"functional": "HLE17"}, "run_in": "HLE17", "in_general": "Each meta-GGA is self-consistent on the ground state's structure and magnetic order, without spin–orbit coupling. In our tests against measured gaps, mean errors for s–p semiconductors and wide-gap insulators were: TASK +0.1 and −0.5 eV, mTASK +0.4 and +0.5, LAK −0.2 and −2.4, HLE17 −0.3 and −1.7, and r²SCAN −0.6 and −2.5. All were low for oxides with empty d shells, and TASK averaged −0.7 in oxides and fluorides. VASP gives the levels, and our own scripts find the band edges. Any check in GPAW calls Libxc through a wrapper of our own for LAK and HLE17, and makes some of its PAW files afresh.", "caveats": ["HLE17's authors scaled its exchange and correlation empirically, partly to match semiconductors' measured band gaps, and this crystal may have been among those used."]}, "structure": {"cell": {"a": 6.348}, "sites": [["Ca", "4a", 0, 0, 0], ["Te", "4b", 0.5, 0.5, 0.5]], "relaxed_in": "r²SCAN+rVV10", "starting_structure": "a measured one from the Crystallography Open Database"}, "values": {"band_gap_in_HLE17_in_eV": 2.22, "excess_of_the_least_direct_gap_over_the_band_gap_in_HLE17_in_eV": 0.96}, "notes_on_the_results": {"notes": ["Band gap in HLE17, by VASP, on the structure that r²SCAN+rVV10 gave: 2.22 eV, indirect, from Γ to X. The least direct gap is 3.18 eV, at X.", "Band gap in r²SCAN+rVV10 itself, by our DFT code in the ground state: 1.88 eV, indirect, from Γ to X."]}, "run_times": {"this_calculation": ["VASP, HLE17 ground state and band-edge search (2 atoms, 5×5×5 k-mesh): 62 s on 16 vCPUs (AMD EPYC)."]}}